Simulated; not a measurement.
{"formula": "Rb2Ti6O13", "space_group": "C2/m", "property": "electronic permittivity and Born charges", "method": {"name": "HSE06 perturbation theory, with the ions held, on the structure from r²SCAN", "program": "dft", "known_error": "In our tests of HSE06 on 19 crystals without moments, the electronic permittivity was typically 2% from the measured one, and at worst 35% too low."}, "notes": ["The indices and the reflectance, at normal incidence, hold well below the gap and above the vibrations, and the polarisability is by Clausius and Mossotti's relation. A single permittivity is a mean over directions, and the single index and the reflectance follow from the mean electronic permittivity. The principal indices are listed lowest first, and the birefringence is their spread.", "Tensors have x along a and y in the plane of a and b, and a Born tensor is that of the atom at its site's listed position, with a row for each direction of the field. An element's sites are numbered in the structure's order.", "The structure's stability wasn't tested in HSE06.", "The remaining notes are on the crystal's structure and ground state.", "In a wide-gap oxide of Ti, V, Nb, Ta, Mo or W, the gap in r²SCAN is typically 0 to 15% below the measured edge of absorption, by our tests."], "structure": {"cell": {"a": 15.974, "b": 3.812, "c": 9.123, "beta": 100.49}, "sites": [["Rb", "4i", 0.455, 0, 0.2503], ["Ti", "4i", 0.1144, 0, 0.0953], ["Ti", "4i", 0.1742, 0, 0.4376], ["Ti", "4i", 0.234, 0, 0.78], ["O", "2a", 0, 0, 0], ["O", "4i", 0.0824, 0, 0.2896], ["O", "4i", 0.1393, 0, 0.6155], ["O", "4i", 0.1697, 0, 0.9172], ["O", "4i", 0.2383, 0, 0.2383], ["O", "4i", 0.2963, 0, 0.5718], ["O", "4i", 0.3588, 0, 0.89]], "relaxed_in": "r²SCAN", "starting_structure": "a calculated one from the Materials Project"}, "values": {"electronic_permittivity": 4.41, "refractive_index": 2.1, "principal_refractive_indices": [2.003, 2.094, 2.2], "birefringence": 0.197, "reflectance_below_the_gap": 0.126, "electronic_polarisability_Å3_per_formula_unit": 34.7, "electronic_permittivity_tensor": [[4.01, 0, 0.02], [0, 4.38, 0], [0.02, 0, 4.84]], "born_charges_e": [{"site": "Rb", "mean": 1.33, "tensor": [[1.65, 0, -0.01], [0, 1.3, 0], [-0.06, 0, 1.04]]}, {"site": "Ti1", "mean": 6.39, "tensor": [[6.12, 0, 0.68], [0, 6.33, 0], [-0.47, 0, 6.72]]}, {"site": "Ti2", "mean": 4.94, "tensor": [[2.88, 0, 0.37], [0, 5.16, 0], [0.66, 0, 6.77]]}, {"site": "Ti3", "mean": 5.04, "tensor": [[4.31, 0, -0.88], [0, 5.15, 0], [0.01, 0, 5.66]]}, {"site": "O1", "mean": -3.25, "tensor": [[-6.1, 0, -2.4], [0, -1.14, 0], [-2.18, 0, -2.52]]}, {"site": "O2", "mean": -2.65, "tensor": [[-2.05, 0, -0.75], [0, -1.29, 0], [-0.75, 0, -4.61]]}, {"site": "O3", "mean": -2.46, "tensor": [[-1.54, 0, 0.27], [0, -1.17, 0], [-0.01, 0, -4.66]]}, {"site": "O4", "mean": -2.78, "tensor": [[-3.11, 0, 2.16], [0, -1.24, 0], [2.57, 0, -4.0]]}, {"site": "O5", "mean": -2.68, "tensor": [[-1.72, 0, -0.1], [0, -4.25, 0], [-0.09, 0, -2.05]]}, {"site": "O6", "mean": -2.58, "tensor": [[-1.46, 0, -0.02], [0, -4.3, 0], [-0.25, 0, -1.99]]}, {"site": "O7", "mean": -2.93, "tensor": [[-2.02, 0, -0.52], [0, -5.13, 0], [-0.53, 0, -1.62]]}]}, "ground_state": {"method": "r²SCAN", "program": "dft", "energy_above_hull_meV_per_atom": 0, "magnetic_order": "none"}, "run_times": {"this_property": ["HSE06 single point (21 atoms, 10 k-points): 13 s on 16 vCPUs (AMD EPYC).", "HSE06 DFPT permittivity and Born charges with their ground state (21 atoms, 10 k-points, further k-points of its own for the field's response): 89 s on 16 vCPUs (AMD EPYC).", "Together these used 27 vCPU-minutes."]}}